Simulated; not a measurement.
{"material": "amorphous Ge₅Te₆₆Se₂₉", "nominal_atomic_percent": {"Ge": 5.0, "Se": 29.0, "Te": 66.0}, "how_its_cells_were_made": "A learned potential (a NEP) cooled 6 melts of about 100 atoms (starting temperature 1200 K) at 0.7 K/ps, under 0.3 GPa, and another, PET-MAD, annealed them. VASP, in r²SCAN+rVV10 without spin, then relaxed each glass's atoms and volume at 0 K. The melts were cooled under a load, which was chosen to bring six trial glasses near their measured densities. So fast a quench leaves more disorder than a real glass has, and the composition may really crystallise or unmix.", "cell": "Number 5 of 6. One cell's values scatter about the glass's.", "atoms_in_the_cell": {"Ge": 5, "Se": 29, "Te": 66}, "structure": {"method": "A learned potential's quench, last relaxed in r²SCAN+rVV10 by our DFT code.", "cubic_cell_side_angstrom": 15.102, "positions_angstrom": {"Ge": [[3.47, 8.95, 12.8], [1.48, 0.48, 12.66], [10.31, 0.3, 4.44], [6.28, 10.05, 10.05], [2.46, 0.79, 0.55]], "Se": [[4.77, 9.46, 8.35], [6.29, 4.51, 5.43], [6.38, 12.43, 9.86], [0.11, 7.71, 6.03], [2.18, 6.99, 12.21], [12.9, 10.39, 5.78], [14.97, 14.47, 11.36], [11.23, 13.3, 4.7], [2.59, 5.01, 6.88], [14.07, 6.22, 9.24], [0.81, 1.99, 14.41], [4.57, 1.88, 0.79], [2.32, 10.96, 12.25], [8.06, 0.4, 3.72], [11.43, 1.61, 2.8], [7.15, 10.46, 14.89], [3.14, 4.37, 3.05], [1.82, 0.07, 2.73], [8.23, 10.02, 1.84], [4.2, 2.69, 12.69], [11.33, 5.17, 2.2], [10.61, 14.55, 10.14], [2.79, 1.73, 11.05], [5.53, 13.29, 6.01], [12.58, 0.22, 14.13], [13.48, 7.2, 3.51], [2.67, 14.07, 14.08], [10.51, 1.24, 6.66], [5.81, 8.97, 12.13]], "Te": [[0.1, 4.3, 4.61], [1.64, 7.95, 3.91], [5.02, 2.6, 3.2], [8.83, 15.0, 0.87], [13.45, 4.2, 12.91], [8.8, 6.09, 13.75], [14.18, 14.19, 7.61], [10.01, 5.7, 8.1], [12.13, 9.34, 3.44], [2.87, 11.96, 3.5], [12.28, 11.31, 9.43], [4.2, 2.64, 7.77], [2.23, 13.82, 7.64], [11.91, 5.02, 10.28], [3.31, 0.73, 6.02], [7.89, 6.14, 3.79], [15.06, 2.04, 8.91], [3.55, 8.8, 0.34], [6.66, 1.83, 12.48], [9.84, 2.8, 11.6], [12.0, 8.98, 7.74], [0.76, 4.53, 9.93], [12.78, 3.96, 5.9], [10.02, 11.91, 2.03], [10.22, 14.57, 13.49], [6.85, 11.22, 5.16], [1.63, 8.1, 7.99], [7.27, 0.0, 6.42], [4.93, 5.58, 9.45], [2.47, 5.62, 14.31], [11.28, 11.72, 14.65], [13.23, 9.69, 0.2], [6.27, 5.77, 14.66], [13.44, 6.86, 13.85], [11.74, 8.02, 11.57], [9.69, 12.01, 10.26], [4.79, 13.24, 11.67], [6.0, 7.16, 1.97], [14.65, 1.41, 6.0], [0.41, 10.87, 1.37], [6.25, 0.89, 9.07], [14.75, 3.39, 1.98], [13.78, 12.17, 3.06], [14.4, 0.67, 2.84], [9.25, 8.67, 12.53], [11.45, 6.49, 5.81], [0.71, 10.69, 8.64], [3.75, 9.58, 4.65], [5.87, 7.31, 7.52], [0.06, 10.26, 11.28], [9.54, 3.46, 2.99], [8.91, 10.29, 6.67], [11.04, 3.36, 14.14], [7.35, 4.8, 10.58], [8.18, 2.96, 8.63], [11.15, 13.97, 7.6], [12.26, 2.12, 10.08], [13.85, 13.23, 13.32], [4.06, 5.9, 5.01], [8.12, 2.52, 0.32], [8.67, 9.14, 9.4], [6.61, 14.29, 13.44], [0.81, 12.68, 5.27], [10.0, 7.36, 1.88], [0.33, 6.38, 0.89], [4.81, 11.26, 0.42]]}}, "density": {"method": "The volume that VASP's r²SCAN+rVV10 gave after the learned potential's quench.", "known_error": "It was about 4% under the measured density in 32 chalcogenide glasses and films.", "g_per_cm3": 5.34}, "thermal_conductivity": {"method": "Calculated by the harmonic theory of Allen and Feldman, in r²SCAN+rVV10 without spin, by our plane-wave PAW DFT code. That relaxed the cell's atoms again at its volume, to 0.003 eV/Å, and found its force constants by perturbation theory, at 300 eV and Γ. They were interpolated to 4×4×4 wavevectors. The long-ranged forces of the Born charges are left out in this cell, where the filled and empty levels at that k-point, which may be a defect's, lie within 0.5 eV, and the levels there are smeared by 0.05 eV. A mode's diffusivity sums its couplings to the others by the heat flux, and we gave that sum's delta function a Gaussian's standard deviation of 0.28 meV, which is four spacings of the lower half of the modes. The modes have Bose–Einstein statistics, and the structure is frozen at every temperature. Anharmonicity, the long free paths of sound waves, any electrons' heat and a film's interfaces are left out.", "known_error": "It usually reads low, and it failed its check on changes. For about 35 chalcogenide glasses and films at room temperature, it gave a median of about 0.75 of the measured value, and 0.6 to 1.15 for eight in ten. Most bulk selenides read about 0.7, as did Ge₂Sb₂Te₅, the best-measured film, while one laboratory's films and two Te-rich glasses mostly read high. It followed the changes among bulk Ge–Ga–Se glasses, but among like tellurides it did worse than assuming none. Other temperatures are unchecked, and many such glasses soften or crystallise below 600 K.", "cautions": ["Some of these results are doubtful; see the notes after them."], "at_300_k_w_per_m_k": 0.142, "along_x_y_and_z_at_300_k_w_per_m_k": [0.142, 0.146, 0.136], "by_temperature_w_per_m_k": {"100 K": 0.134, "150 K": 0.139, "200 K": 0.14, "250 K": 0.141, "300 K": 0.142, "400 K": 0.142, "500 K": 0.142, "600 K": 0.142}, "notes_on_the_results": {"cautions": ["In this cell, some interpolated modes away from Γ are imaginary, and are left out."]}}, "run_times": ["r²SCAN+rVV10 relaxation, perturbation theory and Allen–Feldman sums in our DFT code (100 atoms): 3,483 s on 16 vCPUs (AMD EPYC)."]}